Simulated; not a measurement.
{"formula": "ScCu2In", "space_group": "P6_3/mmc", "property": "relaxed structure and formation energy", "method": {"name": "r²SCAN", "program": "dft", "known_error": "On alloys and other crystals with few anions or none in our tests, it missed measured formation enthalpies by 0.05 eV per atom and volumes by 1.5% on average. Its competing phases and elements may have used any of our builds. Put on one zero, their energies agreed within 0.13 meV per atom in nine of ten, but about one magnetic run in fifty ended in another state."}, "notes": ["A learned potential took the relaxation's first steps, and DFT finished it. No distortion of lower symmetry was looked for, except any that an order of spins or orbitals brings, so the crystal may be unstable against one.", "The hull is built from a list of measured and predicted phases of these elements, in the same method. Most of those were relaxed by a learned potential and then loosely by DFT, which in a few left the potential's cell as it was.", "In our tests the cohesive energies of 22 transition metals missed by 0.4 eV per atom on average, and a compound carries its elements' errors in proportion.", "The states at the Fermi level are averaged over about 0.1 eV.", "The formation energy is relative to hcp Sc (ferromagnetic in r²SCAN, unlike the real metal; the moments lower that metal by about 40 meV per Sc atom), fcc Cu and tetragonal In."], "structure": {"cell": {"a": 4.396, "c": 8.016}, "sites": [["Sc", "2c", "1/3", "2/3", 0.25], ["Cu", "4f", "1/3", "2/3", 0.5943], ["In", "2a", 0, 0, 0]], "relaxed_in": "r²SCAN", "before_relaxation": {"source": "a calculated one from the Open Quantum Materials Database", "space_group": "P6_3/mmc", "cell": {"a": 4.435, "c": 8.041}, "sites": [["Sc", "2c", "1/3", "2/3", 0.25], ["Cu", "4f", "1/3", "2/3", 0.5947], ["In", "2a", 0, 0, 0]]}}, "values": {"formation_energy_eV_per_atom": -0.325, "energy_above_hull_meV_per_atom": 40, "cohesive_energy_eV_per_atom": 3.88, "band_gap_eV": 0.0, "states_at_fermi_level_per_eV_per_atom": 0.57, "unenhanced_sommerfeld_coefficient_mJ_per_K2_per_mol_of_atoms": 1.35, "density_g_per_cm3": 7.1, "volume_Å3_per_atom": 16.77, "magnetic_order": "none", "dimensions_of_bonding": 3, "is_polar": false, "nearest_neighbours_Å": {"Cu–Cu": 2.5, "Cu–In": 2.65, "Sc–Cu": 2.76}, "neighbours": {"Sc": "8 Cu (2 at 2.76 and 6 at 2.83 Å) and 6 In at 3.23 Å", "Cu": "4 Cu (1 at 2.50 and 3 at 2.95 Å), 3 In at 2.65 Å and 4 Sc (1 at 2.76 and 3 at 2.83 Å)", "In": "6 Cu at 2.65 Å and 6 Sc at 3.23 Å"}, "lowest_mixture_of_other_formulas": [{"formula": "ScCuIn", "space_group": "P-62m", "share_of_atoms": 0.5, "formation_energy_eV_per_atom": -0.431, "structure_is_by_analogy": true}, {"formula": "ScCu4In", "space_group": "F-43m", "share_of_atoms": 0.5, "formation_energy_eV_per_atom": -0.3, "structure_is_from": "the Materials Project"}], "energy_above_that_mixture_meV_per_atom": 40}, "measured": ["Measured on ScInCu2 (Fm-3m): volume 16.09 Å³/atom (diffraction)."], "notes_on_the_results": {"notes": ["Another structure of this formula, a measured one (COD 1524629) in space group Fm-3m, lies 32 meV per atom below the crystal. That structure has a formation energy of −0.357 eV per atom and 16.1 Å³ per atom, and is listed with 4 atoms in its primitive cell. On its own mesh of k-points, that structure's gap is zero in r²SCAN.", "No lower state came from starting with parallel or opposed spins."]}, "run_times": {"relaxation_and_ground_state": ["The learned potential PET-MAD, first guess at the structure, which DFT may not use (8 atoms): 11 s on 4 vCPUs (AMD EPYC).", "r²SCAN single point, 8 runs (8 atoms): from 7 s (320 k-points, light settings) to 16 s (320 k-points, spin-polarised, light settings) on 4 vCPUs (AMD EPYC), summing to 84 s.", "r²SCAN single point, 3 runs (16 atoms, spin-polarised, light settings): from 11 s to 12 s (both of those: 160 k-points) on 16 vCPUs (AMD EPYC), summing to 34 s.", "r²SCAN relaxation (8 atoms, 405 k-points, 5 steps): 14 s on 4 vCPUs (AMD EPYC).", "r²SCAN single point with band energies (8 atoms, 405 k-points, bands at 147 k-points): 21 s on 4 vCPUs (AMD EPYC).", "Together these used 18 vCPU-minutes."]}}